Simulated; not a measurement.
{"formula": "CdAlSbS", "space_group": "R3m", "property": "point defect", "of": {"defect": "Al on Cd's site"}, "method": {"name": "HSE06 supercell at one k-point, with the atoms held where r²SCAN+rVV10 left them after a search in PBEsol, and corrected for its size", "program": "VASP 6.6.1, with our DFT code for the band gap and the permittivities, and pydefect 0.10.1 for the correction"}, "notes": ["Charges from +1 to −1 were calculated, in a supercell of 48 atoms whose images lie 11.2 Å apart. There, at one mean-value k-point, away from Γ, VASP relaxed eleven defect structures with PBEsol, and then, with r²SCAN+rVV10, the best at each charge that the defect held. A relaxation stops, often at its first step in the second functional, once it is predicted to gain under 4 meV more in the first or 8 meV in the second, and that gain is counted. One that runs out of steps may have up to 50 meV left. The size correction (after Kumagai and Oba) uses a static permittivity of 10.4 to 10.7 by axis.", "Only the nearest neighbours are listed, so longer bonds may be left out.", "A shallow level's depth isn't the hybrid's own, since the model takes its mass and permittivity from the study in r²SCAN.", "The remaining notes are on the crystal's structure and ground state.", "Without spin–orbit coupling, a narrow gap in r²SCAN+rVV10 of a compound of Sb, Te, Hg or Tl can be too wide as well as too narrow.", "With spin–orbit coupling a gap in r²SCAN+rVV10 is usually too narrow, so it needn't be nearer the real one than the gap without."], "caution": "Some of these results are doubtful; see the notes after them.", "values": {"host_band_gap_eV": 1.05, "stable_charges": [1, 0], "transition_levels": [{"charges": "+1/0", "above_valence_band_eV": 1.02, "below_conduction_band_eV": 0.02, "kind": "shallow donor"}]}, "structure": {"cell": {"a": 4.267, "c": 20.548}, "sites": [["Cd", "3a", 0, 0, 0], ["Al", "3a", 0, 0, 0.4883], ["Sb", "3a", 0, 0, 0.8657], ["S", "3a", 0, 0, 0.3769]], "relaxed_in": "r²SCAN+rVV10", "starting_structure": "a calculated one, made by putting other elements into a structure from the Materials Project or the Crystallography Open Database and relaxing it with the learned potential PET-OMat"}, "ground_state": {"method": "r²SCAN+rVV10", "program": "our DFT code", "energy_above_hull_meV_per_atom": 36, "magnetic_order": "none"}, "notes_on_the_results": {"notes": ["VASP then ran HSE06 on two of the defect's structures and on the perfect cell, with the atoms held. Those are the states that were stable in r²SCAN or might become so, and the hybrid hasn't tested any other charge. The valence-band top is the perfect cell's highest level, moved by r²SCAN's step from its k-point to the true top, and the gap of 1.0 eV is HSE06's by our DFT code. These values leave out spin–orbit coupling, which narrows the ground state's gap by 0.20 eV.", "As the Fermi level rises through the gap, the defect's charge goes from +1 to 0. (+1/0) is shallow: no deeper state of its electron was found, and a hydrogen-like model with a calculated band mass of 0.18 free-electron masses binds it by roughly 0.022 eV. No negative state was found to be stable in the gap.", "Counting from the valence-band top, the study from r²SCAN+rVV10's energies, in the same gap, has (+1/0) shallow, about 0.022 eV from the conduction-band bottom by a hydrogen-like model.", "At a charge of +1, it has 3 S at 2.35 Å and 1 Sb at 2.68 Å, where Cd had 3 S at 2.62 Å and 1 Sb at 2.76 Å.", "In HSE06 some of the charge is in a band at a charge of 0, so that state is left out.", "At a charge of −1 the extra electrons spread widely from each of the search's usual starting structures that settled in PBEsol, whose conduction band lies too low. So four distorted starting structures were relaxed again at a k-point where that band lies 0.67 eV higher. The lowest structure that kept those electrons localised was relaxed in r²SCAN+rVV10 at the usual k-point, and kept them there too.", "These further numbers aren't settled. A state at a charge of 0 isn't counted, since some of the charge is in a band. If it is counted, then by HSE06's own states, at +1 and 0, (+1/0) lies 0.35 eV inside the conduction band. The energy of so spread an electron depends on the cell. At its one k-point, the perfect crystal's lowest empty level lies 0.74 eV above the conduction-band bottom, and the electron gains up to 0.10 eV by exchange with itself."], "on_the_method": {"known_error": "This sort of defect wasn't checked systematically, but donors' levels deeper than 0.1 eV were 0.3 eV from measured ones on average, and anion vacancies' 0.5 eV."}}, "run_times": {"this_property": ["Our DFT code, r²SCAN single point, 2 runs (4 atoms): 5 s (108 k-points) and 8 s (392 k-points) on 4 vCPUs.", "Our DFT code, r²SCAN single point with band energies, 4 runs (4 atoms, 242 k-points): from 4 s (bands at 12 k-points) to 12 s (bands at 150 k-points) on 4 vCPUs, summing to 28 s.", "Our DFT code, HSE06 single point with band energies (4 atoms, 196 k-points, bands at 1 k-point): 20 s on 16 vCPUs (AMD EPYC 9R45).", "Our DFT code, r²SCAN single point with band energies (4 atoms, 196 k-points, bands at 4 k-points): 3 s on 4 vCPUs (Intel Xeon 6975P-C).", "Our DFT code, r²SCAN DFPT Γ-point phonons, permittivity and Born charges with their ground state (4 atoms, 392 k-points, further k-points of its own for the field's response): 3.9 min on 4 vCPUs (Intel Xeon Platinum 8259CL).", "pydefect, finite-size charge corrections, 12 runs: 2 to 3 s each on 4 vCPUs (AMD EPYC), summing to 33 s.", "Its runs, timed or not, include those on the perfect crystal, and the semilocal search for the defect's structures."]}}